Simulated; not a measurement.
{"formula": "Na6P4O10·4H2O", "space_group": "P-1", "property": "large polarons", "method": {"name": "r²SCAN, by Fröhlich's model and Feynman's solution of it, from the band masses, the Born charges and the vibrations at Γ", "program": "dft", "known_error": "In our tests on six simple semiconductors and halides, the electrons' coupling lay within 20% of the value that follows from measurements in five (listed by Devreese, arXiv:cond-mat/0004497) and was half of it in CuCl (whose measured phonon we took from memory), and holes, edges of d or f bands and compounds of Pb, Bi or Po weren't tested."}, "notes": ["Masses are in electron masses, at the polar phonons' energy from each band edge, and α is the Fröhlich coupling. The model leaves out short-range forces, which can trap a carrier whatever its α.", "Here k is in the reciprocal vectors of the cell that is given.", "The remaining notes are on the crystal's structure and ground state.", "The gap in r²SCAN is typically 20 to 30% too narrow, by our tests."], "structure": {"cell": {"a": 5.982, "b": 6.149, "c": 11.376, "alpha": 99.1, "beta": 95.97, "gamma": 117.62}, "sites": [["Na", "2i", 0.0766, 0.1739, 0.3802], ["Na", "2i", 0.2727, 0.3062, 0.081], ["Na", "2i", 0.3323, 0.491, 0.6451], ["H", "2i", 0.0921, 0.3694, 0.8535], ["H", "2i", 0.2236, 0.8042, 0.0137], ["H", "2i", 0.2399, 0.8924, 0.8893], ["H", "2i", 0.2533, 0.2314, 0.8254], ["P", "2i", 0.3423, 0.8342, 0.4293], ["P", "2i", 0.4067, 0.9249, 0.2513], ["O", "2i", 0.084, 0.8172, 0.443], ["O", "2i", 0.1822, 0.9039, 0.9661], ["O", "2i", 0.2345, 0.679, 0.1558], ["O", "2i", 0.2687, 0.3961, 0.8581], ["O", "2i", 0.3054, 0.9748, 0.7468], ["O", "2i", 0.3289, 0.1279, 0.2479], ["O", "2i", 0.3707, 0.6054, 0.4428]], "relaxed_in": "r²SCAN", "starting_structure": "a calculated one from the Materials Project"}, "values": {"electron_frohlich_coupling": null, "electron_polaron_binding_meV": null, "electron_polaron_mass_m_e": null, "hole_frohlich_coupling": 11.3, "hole_polaron_binding_meV": null, "hole_polaron_mass_m_e": null, "mean_longitudinal_polar_phonon_meV": 52}, "ground_state": {"method": "r²SCAN", "program": "dft", "energy_above_hull_meV_per_atom": 72, "magnetic_order": "none"}, "notes_on_the_results": {"notes": ["ε∞ is 2.43 and ε₀ is 6.19, and 1/ε∞ − 1/ε₀, as a mean over directions, is 0.247. The longitudinal polar modes that screen most lie between 18 and 141 meV. One mean stands for them only roughly.", "Electrons, at the zone-boundary point k = (0, 0, 0.5): the conductivity mass is 3.1, and α uses ⟨√m⟩² = 3.3. Summed over the polar modes, α is 7.83, and with a mean phonon of 52 meV the length √(ħ/2mω) is 4.8 Å. The polaron is bound by 488 meV, and its mass is 240. With the band's anisotropy, the coupling adds to the polaron's mass, to first order, as α = 11.72 would in a round band. By direction and band, the masses run from about 0.89 to 33 or more, so one mass stands for them only roughly. The polaron's binding and mass are unsure, since so strongly coupled a carrier may well trap itself and hop, which a large polaron's model doesn't describe. Many carriers would lie further from the edge than the band was followed, so the conductivity mass and the polaron's mass are rough. None of these numbers for the electrons counts as a value, since in r²SCAN another valley at a point near k = (0.49, 0, 0), or a flat stretch of the band, lies within 0.05 eV of their edge, and the model leaves that out.", "Holes, at the zone-boundary point k = (0, 0, 0.5): the conductivity mass is 5.2, and α uses ⟨√m⟩² = 6.7. Summed over the polar modes, α is 11.26, and with a mean phonon of 51 meV the length √(ħ/2mω) is 3.4 Å. The polaron is bound by 828 meV, and its mass is 2700. With the band's anisotropy, the coupling adds to the polaron's mass, to first order, as α = 17.40 would in a round band. By direction and band, the masses run from about 1.6 to 56 or more, so one mass stands for them only roughly. The polaron's binding and mass count as no value, since so strongly coupled a carrier may well trap itself and hop, which a large polaron's model doesn't describe. Many carriers would lie further from the edge than the band was followed, so the conductivity mass and the polaron's mass are rough.", "Each band within 0.12 eV of an edge is calculated out to 0.4 Å⁻¹ from it, and interpolated smoothly between the calculated directions. The conductivity mass is from the carriers' mean squared speed in those bands, by Boltzmann's weights. Their kT is set to two fifths of the phonons' energy, so that a parabolic band's current would be carried at that energy.", "For the coupling and the range of masses, a band is taken as a parabola in each direction, which understates α and the polaron's mass where it flattens further out. Where it doesn't reach the phonons' energy, the parabola is fitted where it comes nearest to that, and is rough. In the coupling, a split-off band counts by its Boltzmann factor at 300 K, or is left out if it's over 0.04 eV away and flat in some direction. A polaron's mass is the conductivity mass times the factor that Feynman's whole solution gives for the ellipsoid that best fits its band."]}, "run_times": {"this_property": ["r²SCAN DFPT Γ-point phonons, permittivity and Born charges with their ground state (32 atoms, 32 k-points, further k-points of its own for the field's response): 72 s on 16 vCPUs (Intel Xeon).", "r²SCAN single point with band energies, 4 runs (32 atoms, 32 k-points): from 8 s (bands at 52 k-points) to 20 s (bands at 189 k-points) on 16 vCPUs (Intel Xeon), summing to 53 s.", "Together these used 33 vCPU-minutes."]}}